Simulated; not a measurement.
{"formula": "La6CO2N2", "space_group": "C2/m", "property": "plasma frequency and Fermi velocity", "method": {"name": "r²SCAN", "program": "The DFT code and BoltzTraP2 26.3.1", "known_error": "In our tests on 28 metals, its plasma frequencies missed the measured ones by 13% in the median and were mostly too high, most of all in the magnets Fe and FeSn, at 1.7 and 2.6 times the measured."}, "notes": ["BoltzTraP2 interpolated the bands from 744 irreducible k-points. The sums over the Fermi surface are at 300 K, without spin–orbit coupling. The plasma frequency is Drude's, unscreened. All electrons are taken to have one mean free path λ, which isn't calculated. Correlations that make electrons heavier are left out.", "These are the figures of the magnetic order that is given, and can change much with that order.", "The remaining notes are on the crystal's structure and ground state.", "r²SCAN can give a metal moments that are too large, or that the real one lacks, and can choose the wrong order."], "caution": "The crystal's structure or ground state is in some doubt; see the notes after the results.", "values": {"plasma_frequency_eV": 3.55, "rms_fermi_velocity_1e5_m_per_s": 5.12, "resistivity_times_mean_free_path_1e-16_ohm_m2": 20.6, "lowest_plasma_frequency_eV": 3.17, "highest_plasma_frequency_eV": 3.77, "resistivity_times_mean_free_path_along_best_axis_1e-16_ohm_m2": 18.8, "resistivity_times_mean_free_path_along_worst_axis_1e-16_ohm_m2": 25.3, "spin_polarisation_of_current_percent": -3}, "structure": {"cell": {"a": 6.464, "b": 11.246, "c": 6.468, "beta": 109.4}, "sites": [["La", "4i", 0.2432, 0, 0.7636], ["La", "8j", 0.2403, 0.1755, 0.2419], ["C", "2a", 0, 0, 0], ["O", "4h", 0, 0.1619, 0.5], ["N", "4g", 0, 0.3284, 0]], "relaxed_in": "r²SCAN", "starting_structure": "a calculated one from the Alexandria database"}, "ground_state": {"method": "r²SCAN", "program": "dft", "energy_above_hull_meV_per_atom": 39, "magnetic_order": "ferromagnetic", "kind_of_order_is_decided_in_this_method": false}, "notes_on_the_results": {"notes": ["The plasma frequency is 3.77 eV at 15° from a, 3.69 along b and 3.17 at 15° from the normal to the ab plane, with a root mean square of 3.55.", "The resistivity times λ is 18.8 × 10⁻¹⁶ Ω m² along b, 19.0 at 13° from a and 25.3 at 13° from the normal to the ab plane, with a harmonic mean of 20.6.", "The mean plasma frequency is 2.47 eV for the majority spin and 2.55 eV for the minority spin, which add in squares. In these sums the two spins have 0.19 and 0.18 states per eV and atom, with root-mean-square velocities of 4.96 and 5.28 × 10⁵ m/s. With one relaxation time, the current's spin polarisation is 3%, in favour of the minority spin.", "The remaining notes are on the crystal's structure and ground state.", "The magnetic order is undecided, since a rougher run with opposed spins, which are slight within the atomic spheres, ended near or below parallel spins and wasn't followed up."]}, "run_times": {"this_property": ["r²SCAN single point with band energies, 5 runs (11 atoms, 8×8×8 k-mesh, spin-polarised): from 33 s (bands at 100 k-points) to 70 s (bands at 744 k-points) on 16 vCPUs (AMD EPYC), summing to 4.2 min.", "BoltzTraP2, band interpolation and Boltzmann transport, 3 runs (11 atoms): from 5 s (10 bands, 100 irreducible k-points) to 6 s (11 bands, 744 irreducible k-points) on 4 vCPUs (Intel Xeon), summing to 17 s.", "Together these used 69 vCPU-minutes."]}}